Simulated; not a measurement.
{"property": "migration barrier of a dopant or an impurity", "host": "ZrSiO4", "host_structure": "zircon-type", "guest": "F", "defect": "interstitial F", "charge": 1, "unpaired_electrons": 0, "choice_of_charge": "A rough first look in r²SCAN tried the charges +1 and −1. This one was taken as the lowest of those over part of the gap. It needn't be the stable one at a given Fermi level.", "definition": "The highest point of the lowest path that was found on which the guest can travel without end in at least one direction, counted from the defect's lowest form (a form is a relaxed local minimum), at a fixed charge and spin. As for diffusion in equilibrium, the path needn't pass through that form, though a guest that starts there has to get out of it first. The guest may take a host atom's site while that atom stays beside it (within 3.3 Å for the lowest form, unless the path has a lower one, and about 4.7 Å on the way, or 0.3 Å more in the larger cell). It leaves out the energy to form the defect, and any trapping at others.", "method": "Plane-wave PAW DFT in our DFT code, on the host's r²SCAN lattice, with the supercell fixed and all atoms free. Forms were relaxed from many starts and joined by climbing-image elastic bands, in r²SCAN at 420 eV, in 96 sites with one mean-value k-point. The search then went on from its low forms and hops in 324 sites with the Γ point. In all it took 142 relaxations and 132 bands in r²SCAN. r²SCAN's barrier is from single points on the deciding structures, at 520 eV with one mean-value k-point. HSE06's adds to each of those the change from r²SCAN to HSE06 in the 96-site cell, where both relaxed the forms and the bands. HSE06 had no search of its own. The barrier has no spin polarisation. Single points at 420 eV, with the searches' k-points, then tested the lowest form and the highest saddle against r²SCAN's triplet and, if that lay under 2.5 eV above, against a start with opposite spins. Warnings about magnetism can come from those. A charged cell has a uniform background, and no correction, which would nearly cancel in a barrier. There is no zero-point, thermal, spin–orbit or added dispersion term.", "known_errors": "Against measured barriers of interstitials, r²SCAN missed 13 in covalent semiconductors, mostly silicon, by 0.11 eV on average (at worst 0.75 too low); 5 of H, Li and He in TiO₂, SnO₂ and In₂O₃ by 0.42 eV on average (at worst 1.15 too low); and 10 loosely measured ones, most in nitrides, by 0.43 eV on average (at worst 1.15 too low). HSE06 did about as well. None was of a halogen or in HfO₂, ZrO₂ or Al₂O₃, and a measured barrier can include trapping or be along a harder direction. The search can miss a lower form or path. A second one, with other random starts and twice the effort, moved 3 of 97 barriers by over 0.1 eV. VASP, on the same structures, came within 0.02 eV of 18 r²SCAN barriers of closed-shell defects in hosts with a gap, on average, and 0.11 at worst.", "doubts": ["Some of these results are doubtful; see the notes after them."], "migration_barrier_eV": {"r2SCAN": 1.71, "HSE06": 2.33}, "r2SCAN_barrier_is_for_travel": "along [0 1 0]", "directions": {"about": "These are r²SCAN's as relaxed, and those by extent count from form A. Directions and planes are in the conventional cell, and stand for their equivalents, which together may span more dimensions than one path does. All but the lowest had a lighter search, and so are upper bounds.", "r2SCAN_barriers_by_extent_of_travel_eV": {"along [0 1 0]": 1.71, "in all three dimensions": 1.87}, "if_it_never_rests_on_a_host_site": {"r2SCAN_barrier_eV": 1.07, "from_a_form_whose_r2SCAN_energy_is_eV": 0.8, "which_is": "F 0.8 Å from a site of O, with a displaced O atom 2.0 Å from it. Nearest to the guest are 1 Si at 1.77 Å and 1 O at 2.05 Å."}}, "path": {"about": "Structures and energies here are r²SCAN's as relaxed, before the final single points, and energies count from form A. A letter stands for all of a form's copies by symmetry, and a hop may be taken either way. Up to five of the lowest forms are listed, with those on the path. Other atoms than those named may lie well off their sites.", "forms": {"A": {"r2SCAN_energy_eV": 0.0, "is": "F 0.4 Å from a site of O, with a displaced O atom 2.4 Å from it. Nearest to the guest are 1 Si at 1.63 Å."}, "B": {"r2SCAN_energy_eV": 0.03, "is": "F 0.3 Å from a site of O, with a displaced O atom 2.5 Å from it. Nearest to the guest are 1 Si at 1.66 Å."}, "C": {"r2SCAN_energy_eV": 0.09, "is": "F on a site of O, with a displaced O atom 2.4 Å from it. Nearest to the guest are 1 Si at 1.72 Å."}, "D": {"r2SCAN_energy_eV": 0.21, "is": "F on a site of O, with a displaced O atom 2.6 Å from it. Nearest to the guest are 1 Si at 1.67 Å."}, "E": {"r2SCAN_energy_eV": 0.24, "is": "F on a site of O, with a displaced O atom 2.7 Å from it. Nearest to the guest are 1 Si at 1.67 Å."}, "F": {"r2SCAN_energy_eV": 0.24, "is": "F on a site of O, with a displaced O atom 3.7 Å from it. Nearest to the guest are 1 Si at 1.67 Å."}, "G": {"r2SCAN_energy_eV": 0.25, "is": "F on a site of O, with a displaced O atom 2.7 Å from it. Nearest to the guest are 1 Si at 1.68 Å."}, "H": {"r2SCAN_energy_eV": 0.8, "is": "F 0.8 Å from a site of O, with a displaced O atom 2.0 Å from it. Nearest to the guest are 1 Si at 1.77 Å and 1 O at 2.05 Å."}, "I": {"r2SCAN_energy_eV": 1.61, "is": "F 1.0 Å from a site of O. Nearest to the guest are 1 O at 1.52 Å."}}, "hops": [{"hop": 1, "between": ["F", "A"], "largest_moves": "O by 1.7 Å", "r2SCAN_energies_along_it_eV": [0.24, 0.53, 0.69, 0.98, 0.24, 0.0]}, {"hop": 2, "between": ["F", "D"], "largest_moves": "O by 0.7 Å and O by 0.7 Å", "r2SCAN_energies_along_it_eV": [0.24, 0.29, 0.35, 0.28, 0.21]}, {"hop": 3, "between": ["D", "G"], "largest_moves": "O by 1.6 Å", "r2SCAN_energies_along_it_eV": [0.21, 0.42, 1.09, 0.89, 0.74, 0.39, 0.25]}, {"hop": 4, "between": ["G", "H"], "largest_moves": "O by 1.4 Å, O by 1.3 Å and F by 0.8 Å", "r2SCAN_energies_along_it_eV": [0.25, 0.36, 0.6, 0.91, 1.23, 0.8]}, {"hop": 5, "between": ["I", "H"], "largest_moves": "O by 0.9 Å", "r2SCAN_energies_along_it_eV": [1.61, 1.71, 1.49, 0.9, 0.8]}, {"hop": 6, "between": ["I", "I"], "largest_moves": "F by 1.9 Å", "r2SCAN_energies_along_it_eV": [1.61, 1.64, 1.69, 1.71, 1.67, 1.61], "is_the_highest": true}, {"hop": 7, "between": ["A", "A"], "largest_moves": "O by 1.1 Å and O by 1.1 Å", "r2SCAN_energies_along_it_eV": [0.0, 0.2, 0.54, 0.2, 0.0]}], "a_sequence_of_hops_that_repeats": [1, 2, 3, 4, 5, 6, 5, 4, 3, 2, 1, 7], "at_the_highest_saddle": "Nearest to the guest are 2 O at 1.78 to 1.80 Å."}, "r2SCAN_as_relaxed_by_sites_in_the_supercell_eV": {"96": 1.67, "324": 1.71, "96, for the larger cell's form and saddle": 1.67}, "structures": {"about": "The cells are the host's r²SCAN ones. The atoms are those within 4.5 Å of the guest, in Å from it, as r²SCAN relaxed them. The saddle needn't lie beside the lowest form.", "space_group": "I4_1/amd (141)", "conventional_cell_ang": [[6.624, 0.0, 0.0], [0.0, 6.624, 0.0], [0.0, 0.0, 5.988]], "supercell_ang": [[-9.935, 9.935, 8.982], [9.935, -9.935, 8.982], [9.935, 9.935, -8.982]], "lowest_form": ["F 0.00 0.00 0.00", "Si 1.43 -0.07 -0.77", "Zr -2.21 -0.11 0.72", "O -0.67 -0.57 2.20", "O 2.43 -0.07 0.46", "O 1.40 1.16 -1.79", "O 1.36 -1.31 -1.77", "O -2.11 1.13 -1.11", "O -2.08 -1.30 -1.12", "Zr 1.40 -0.06 2.48", "Si -2.05 -0.08 -2.20", "O 1.24 1.96 1.91", "O -2.01 1.96 1.26", "O 1.37 -2.16 1.91", "O 0.06 3.19 -0.24", "O -2.15 -2.21 1.18", "O -0.80 -0.07 -3.22", "O 0.06 -3.33 -0.22", "O -0.73 0.44 3.25", "Si 1.27 3.20 0.84", "Si 1.29 -3.37 0.84", "Zr -2.04 3.24 -0.66", "Zr 1.29 -0.08 -3.71", "Zr -2.05 -3.42 -0.67", "O 2.50 3.22 -0.22", "Zr 1.28 3.25 -2.17", "O -0.82 3.22 -2.58", "O -3.22 -0.08 2.73", "O 2.50 -3.41 -0.25", "O -4.21 -0.09 0.42", "Zr 1.28 -3.41 -2.17", "O -0.82 -3.39 -2.58", "O 3.44 -0.11 2.77", "Si -2.03 3.19 2.34"], "highest_saddle": ["F 0.00 0.00 0.00", "O 0.09 -1.77 0.21", "O 0.09 1.79 -0.22", "Si 1.42 -1.67 -0.83", "Si 1.41 1.70 0.81", "O 1.41 0.49 1.89", "O 1.41 -0.45 -1.90", "O -2.15 -0.43 -1.18", "O -2.15 0.47 1.17", "Zr -2.12 -1.64 0.74", "Zr -2.12 1.68 -0.75", "O 2.52 -1.61 0.34", "O 2.52 1.65 -0.35", "Zr 1.34 -1.64 2.30", "Zr 1.34 1.67 -2.31", "O -0.79 -1.59 2.61", "O -0.79 1.63 -2.62", "Si -2.04 -1.65 -2.26", "Si -2.04 1.68 2.25", "O 1.38 -2.89 -1.85", "O -2.04 -2.86 -1.17", "O 1.37 2.93 1.84", "O -2.04 2.89 1.16", "O -0.79 -1.63 -3.29", "O -0.79 1.67 3.28", "O 1.29 -3.70 1.79", "Zr 1.31 -1.66 -3.78", "Zr 1.31 1.69 3.77", "O 1.29 3.73 -1.80", "O -2.01 -3.72 1.17", "O 1.31 -0.42 4.18", "O 1.30 0.46 -4.19", "O -2.01 3.75 -1.18", "O -4.15 -1.66 0.33", "O -4.15 1.69 -0.34"]}, "notes_on_the_results": {"doubts": ["At the highest saddle the closed shell isn't the lowest electronic state. With opposite spins free to part, and no net moment, a single point is lower in HSE06, on r²SCAN's structure in the smaller cell, by 0.11 eV; in HSE06, at its own highest saddle in the smaller cell, by 0.05 eV. The barrier as calculated is the closed shell's, and so may be too high, though another hop, which wasn't tested, could limit its fall."]}, "warnings_in_any_run_including_those_set_aside": {"cutoff_below_recommended": "The cutoff of 420 eV is below the recommended 500 eV.", "changed_orbitals": "An atom's p, d or f electrons moved to other orbitals or atoms between two SCF runs.", "barrier_in_doubt": "The path is highest at an end point, so it has no barrier, to the accuracy of force_tolerance.", "neb_end_point": "The last end point is at least 0.053 eV higher than another geometry on the same side of the energy maximum, so the barrier from this end point is underestimated.", "lost_moment": "An atom or the cell lost its initial magnetic moment."}, "run_times": ["a first look at one charge, with several r²SCAN relaxations side by side, in our DFT code (97 atoms): 251 s on 16 vCPUs (AMD EPYC).", "a stretch of the search, which is many r²SCAN relaxations and elastic bands, in our DFT code, 4 runs (97 to 325 atoms): 4,849 to 6,249 s each on 16 vCPUs (AMD EPYC).", "r²SCAN single point, in our DFT code, 2 runs (97 atoms): 19 to 22 s each on 16 vCPUs (AMD EPYC).", "r²SCAN single point, at the higher cutoff and on the finer mesh, in our DFT code, 6 runs (325 atoms): 96 to 125 s each on 16 vCPUs (AMD EPYC).", "relaxations in r²SCAN and then in HSE06, in our DFT code, 3 runs (97 atoms): 79 to 121 s each on 16 vCPUs (AMD EPYC).", "elastic bands in r²SCAN and then in HSE06, with their ends' relaxations, in our DFT code, 3 runs (97 atoms): 367 to 546 s each on 16 vCPUs (AMD EPYC).", "HSE06 single point, in our DFT code (97 atoms): 62 s on 16 vCPUs (AMD EPYC).", "r²SCAN single points that test a closed shell against spin-polarised states, in our DFT code (325 atoms): 353 s on 16 vCPUs (AMD EPYC).", "r²SCAN and HSE06 single points that test a closed shell against spin-polarised states, in our DFT code, 2 runs (97 atoms): 246 to 250 s each on 16 vCPUs (AMD EPYC)."]}